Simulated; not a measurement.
{"formula": "C10H14N8NiO2", "space_group": "C2/m", "property": "lattice thermal conductivity", "of": {"temperature_K": 300}, "method": {"name": "harmonic phonons by finite displacements in r²SCAN+rVV10", "program": "Our DFT code for the forces and phonopy 4.13 for the interpolation, with our own scripts for the force constants and sums", "known_error": "In our tests of r²SCAN, 11 of 136 crystals with a measured structure had an imaginary mode, and in 7 crystals whose lowest mode was at 20i to 73i cm⁻¹, VASP's lay within 9 cm⁻¹ of it."}, "notes": ["Wavevectors q are in the reciprocal axes of the conventional cell.", "The remaining notes are on the crystal's structure and ground state.", "Without a U, the gap in r²SCAN+rVV10 of a compound with moments on an open d shell can be several times too narrow.", "r²SCAN+rVV10 can choose the wrong magnetic order, or give one to a crystal that really has none."], "caution": "Some of these results are doubtful; see the notes after them.", "structure": {"cell": {"a": 12.975, "b": 7.304, "c": 7.962, "beta": 112.14}, "sites": [["Ni", "2a", 0, 0, 0], ["C", "4i", 0.18, 0, 0.3473], ["C", "4i", 0.1868, 0, 0.6568], ["C", "4i", 0.3601, 0, 0.5952], ["C", "8j", 0.1151, 0.3456, 0.9289], ["O", "4i", 0.0763, 0, 0.2797], ["N", "4i", 0.2392, 0, 0.5246], ["N", "4i", 0.3705, 0, 0.1388], ["N", "8j", 0.105, 0.1998, 0.9808], ["H", "4i", 0.0969, 0, 0.5883], ["H", "4i", 0.2295, 0, 0.2621], ["H", "4i", 0.3886, 0, 0.4829], ["H", "8j", 0.108, 0.3783, 0.3213], ["H", "8j", 0.2128, 0.1211, 0.743]], "relaxed_in": "r²SCAN+rVV10", "starting_structure": "a measured one from the Crystallography Open Database"}, "values": {"conductivity_W_per_m_K": null}, "ground_state": {"method": "r²SCAN+rVV10", "program": "our DFT code", "energy_above_hull_meV_per_atom": 225, "magnetic_order": "ferromagnetic", "kind_of_order_is_decided_in_this_method": false}, "notes_on_the_results": {"notes": ["No conductivity was calculated, since the Boltzmann equation needs every phonon to be real.", "There are imaginary modes at 6 of the 6 wavevectors that were calculated. The lowest calculated mode is 48i cm⁻¹ at q = (0, 0, 1/2). It has 64% of its kinetic energy on C and 31% on H, and moves the atoms mostly along b. H moves furthest. So the crystal would distort at 0 K, unless zero-point motion prevents it. Heat can make such a structure stable, which harmonic phonons can't show.", "The remaining notes are on the crystal's structure and ground state.", "The magnetic order is undecided, since the lowest states are too close to rank with confidence. The spins lie 7.3 Å or more apart and hardly couple, so they would be paramagnetic at all but the lowest temperatures.", "The gap depends on the order: in r²SCAN+rVV10 and on the same k-points, another state, with opposed spins and no net moment, has a gap that is 0.26 eV wider."]}, "run_times": {"this_property": ["Our DFT code, r²SCAN+rVV10 single point, 270 runs (spin-polarised): from 12 s (35 atoms, 4×4×4 k-mesh) to 3.7 min (70 atoms, 32 k-points) on 16 vCPUs, summing to 4.7 h.", "Our DFT code, PBEsol+U single point (35 atoms, 30 k-points, spin-polarised): 28 s on 4 vCPUs (Intel Xeon).", "Our DFT code, PBEsol+U relaxation, 3 runs (35 atoms, spin-polarised): from 6 s (3×3×3 k-mesh, 2 steps) to 23 s (30 k-points, 16 steps) on 16 vCPUs (AMD EPYC), summing to 45 s.", "Our DFT code, PBEsol+U single point with band energies, 2 runs (35 atoms, 120 k-points, spin-polarised): 12 s (bands at 32 k-points) and 15 s (bands at 64 k-points) on 16 vCPUs (AMD EPYC).", "Our DFT code, PBEsol+U DFPT permittivity and Born charges with their ground state (35 atoms, 3×3×3 k-mesh, further k-points of its own for the field's response, spin-polarised): 50 s on 16 vCPUs (Intel Xeon).", "phonopy, phonon spectrum and thermal properties from given force constants (35 atoms): 32 s on 4 vCPUs (Intel Xeon).", "phonopy, phonon density of states from given force constants (35 atoms): 12 s on 4 vCPUs (Intel Xeon).", "Together these used 75 vCPU-hours."]}}